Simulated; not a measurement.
{"series": "Ions by the loss of X from As(OH)X2, in the gas", "what_changes": "the ligand X", "about": "These values are gathered from the members' own records, and the series may have further members that aren't given here. A pair of members is compared in the methods that have both. The methods disagree on it if two put it in opposite orders, each by more than any stated margin, and it's otherwise too close to tell if one is within that margin. Signs are counted likewise. A percentage is null where the mean size is within the margin. Agreement between methods doesn't show that they're right.", "quantities": [{"quantity": "the threshold at 0 K of dissociative attachment, with the electron on what is lost, in eV", "methods_and_checks": ["A threshold is the least energy that an electron has to bring for the parts at rest, with no barrier or resonance calculated, and a negative one means that the step gives out energy. Single points in PySCF, in a triple-zeta basis with diffuse functions (quadruple zeta for CCSD(T)), on ωB97X-D3(BJ) structures, with a shared spin–orbit shift and, unless the value is vertical, zero-point energy. A member may never have been made. Each ion has the lowest form that any start reached. Other isomers weren't searched for, and may lie lower. Thresholds of attachment aren't checked against measurements."], "members": [{"member": "e⁻ + AsH2(OH) → AsH(OH) + H⁻ (X = H)", "ωB97M-V": 2.14, "PBE0-D3(BJ)": 2.24, "r²SCAN-D4": 2.15, "B2GP-PLYP-D3(BJ)": 2.33, "CCSD(T)": 2.21}, {"member": "e⁻ + As(NEtMe)2(OH) → As(NEtMe)(OH) + NEtMe⁻ (X = NEtMe, ethylmethylamido)", "ωB97M-V": 1.99, "PBE0-D3(BJ)": 1.94, "r²SCAN-D4": 1.79, "B2GP-PLYP-D3(BJ)": 1.99}, {"member": "e⁻ + As(NEt2)2(OH) → As(NEt2)(OH) + NEt2⁻ (X = NEt2, diethylamido)", "ωB97M-V": 1.86, "PBE0-D3(BJ)": 1.78, "r²SCAN-D4": 1.63, "B2GP-PLYP-D3(BJ)": 1.85}, {"member": "e⁻ + As(OH)(OiPr)2 → As(OH)(OiPr) + OiPr⁻ (X = OiPr, isopropoxo)", "ωB97M-V": 1.73, "PBE0-D3(BJ)": 1.65, "r²SCAN-D4": 1.58, "B2GP-PLYP-D3(BJ)": 1.72}], "agreement": {"margin": 0.05, "all methods": {"on_each_member's_sign": {"agree": 4, "disagree": 0}, "on_each_pair's_order": {"agree": 5, "disagree": 0, "too_close_to_tell": 1}}, "PBE0-D3(BJ) against ωB97M-V": {"on_each_member's_sign": {"agree": 4, "disagree": 0}, "on_each_pair's_order": {"agree": 6, "disagree": 0}, "mean_difference": -0.0275, "mean_absolute_difference_as_percent_of_the_mean_size": 4.0, "mean_absolute_difference_in_changes_between_members_as_percent_of_their_mean_size": 41.9}, "r²SCAN-D4 against ωB97M-V": {"on_each_member's_sign": {"agree": 4, "disagree": 0}, "on_each_pair's_order": {"agree": 5, "disagree": 0, "too_close_to_tell": 1}, "mean_difference": -0.143, "mean_absolute_difference_as_percent_of_the_mean_size": 7.6, "mean_absolute_difference_in_changes_between_members_as_percent_of_their_mean_size": 56.6}, "B2GP-PLYP-D3(BJ) against ωB97M-V": {"on_each_member's_sign": {"agree": 4, "disagree": 0}, "on_each_pair's_order": {"agree": 6, "disagree": 0}, "mean_difference": 0.0425, "mean_absolute_difference_as_percent_of_the_mean_size": 2.7, "mean_absolute_difference_in_changes_between_members_as_percent_of_their_mean_size": 44.9}}}, {"quantity": "the threshold at 0 K of dissociative ionisation, in eV", "methods_and_checks": ["A threshold is the least energy that an electron has to bring for the parts at rest, with no barrier or resonance calculated, and a negative one means that the step gives out energy. Single points in PySCF, in a triple-zeta basis with diffuse functions (quadruple zeta for CCSD(T)), on ωB97X-D3(BJ) structures, with a shared spin–orbit shift and, unless the value is vertical, zero-point energy. A member may never have been made. Each ion has the lowest form that any start reached. Other isomers weren't searched for, and may lie lower. The check that follows covers only the members that are marked as within it. On 16 measured thresholds of dissociative ionisation (of halomethanes, three hydrides and three carbonyls), ωB97M-V is off by a mean of 0.25 eV (2.1%), which passes the limit of 3% that was set beforehand, as do its trends."], "members": [{"member": "e⁻ + AsH2(OH) → AsH(OH)⁺ + H + 2 e⁻ (X = H)", "ωB97M-V": 11.16, "PBE0-D3(BJ)": 11.22, "r²SCAN-D4": 11.29, "B2GP-PLYP-D3(BJ)": 11.11, "CCSD(T)": 11.21}, {"member": "e⁻ + As(NEtMe)2(OH) → As(NEtMe)(OH)⁺ + NEtMe + 2 e⁻ (X = NEtMe, ethylmethylamido)", "ωB97M-V": 8.74, "PBE0-D3(BJ)": 8.65, "r²SCAN-D4": 8.46, "B2GP-PLYP-D3(BJ)": 8.66}, {"member": "e⁻ + As(NEt2)2(OH) → As(NEt2)(OH)⁺ + NEt2 + 2 e⁻ (X = NEt2, diethylamido)", "ωB97M-V": 8.62, "PBE0-D3(BJ)": 8.49, "r²SCAN-D4": 8.31, "B2GP-PLYP-D3(BJ)": 8.54}, {"member": "e⁻ + As(OH)(OiPr)2 → As(OH)(OiPr)⁺ + OiPr + 2 e⁻ (X = OiPr, isopropoxo)", "ωB97M-V": 10.39, "PBE0-D3(BJ)": 10.3, "r²SCAN-D4": 10.22, "B2GP-PLYP-D3(BJ)": 10.39}], "agreement": {"margin": 0.05, "all methods": {"on_each_member's_sign": {"agree": 4, "disagree": 0}, "on_each_pair's_order": {"agree": 6, "disagree": 0}}, "PBE0-D3(BJ) against ωB97M-V": {"on_each_member's_sign": {"agree": 4, "disagree": 0}, "on_each_pair's_order": {"agree": 6, "disagree": 0}, "mean_difference": -0.0625, "mean_absolute_difference_as_percent_of_the_mean_size": 1.0, "mean_absolute_difference_in_changes_between_members_as_percent_of_their_mean_size": 6.1}, "r²SCAN-D4 against ωB97M-V": {"on_each_member's_sign": {"agree": 4, "disagree": 0}, "on_each_pair's_order": {"agree": 6, "disagree": 0}, "mean_difference": -0.157, "mean_absolute_difference_as_percent_of_the_mean_size": 2.3, "mean_absolute_difference_in_changes_between_members_as_percent_of_their_mean_size": 15.4}, "B2GP-PLYP-D3(BJ) against ωB97M-V": {"on_each_member's_sign": {"agree": 4, "disagree": 0}, "on_each_pair's_order": {"agree": 6, "disagree": 0}, "mean_difference": -0.0525, "mean_absolute_difference_as_percent_of_the_mean_size": 0.5, "mean_absolute_difference_in_changes_between_members_as_percent_of_their_mean_size": 2.9}}}, {"quantity": "the threshold at 0 K of dissociative attachment, with the electron on what remains, in eV", "methods_and_checks": ["A threshold is the least energy that an electron has to bring for the parts at rest, with no barrier or resonance calculated, and a negative one means that the step gives out energy. Single points in PySCF, in a triple-zeta basis with diffuse functions (quadruple zeta for CCSD(T)), on ωB97X-D3(BJ) structures, with a shared spin–orbit shift and, unless the value is vertical, zero-point energy. A member may never have been made. Each ion has the lowest form that any start reached. Other isomers weren't searched for, and may lie lower. Thresholds of attachment aren't checked against measurements."], "members": [{"member": "e⁻ + AsH2(OH) → AsH(OH)⁻ + H (X = H)", "ωB97M-V": 1.97, "PBE0-D3(BJ)": 1.95, "r²SCAN-D4": 1.98, "B2GP-PLYP-D3(BJ)": 1.97, "CCSD(T)": 1.97}, {"member": "e⁻ + As(NEtMe)2(OH) → As(NEtMe)(OH)⁻ + NEtMe (X = NEtMe, ethylmethylamido)", "ωB97M-V": 1.67, "PBE0-D3(BJ)": 1.65, "r²SCAN-D4": 1.52, "B2GP-PLYP-D3(BJ)": 1.75}, {"member": "e⁻ + As(NEt2)2(OH) → As(NEt2)(OH)⁻ + NEt2 (X = NEt2, diethylamido)", "ωB97M-V": 1.62, "PBE0-D3(BJ)": 1.57, "r²SCAN-D4": 1.45, "B2GP-PLYP-D3(BJ)": 1.7}, {"member": "e⁻ + As(OH)(OiPr)2 → As(OH)(OiPr)⁻ + OiPr (X = OiPr, isopropoxo)", "ωB97M-V": 2.54, "PBE0-D3(BJ)": 2.47, "r²SCAN-D4": 2.45, "B2GP-PLYP-D3(BJ)": 2.66}], "agreement": {"margin": 0.05, "all methods": {"on_each_member's_sign": {"agree": 4, "disagree": 0}, "on_each_pair's_order": {"agree": 5, "disagree": 0, "too_close_to_tell": 1}}, "PBE0-D3(BJ) against ωB97M-V": {"on_each_member's_sign": {"agree": 4, "disagree": 0}, "on_each_pair's_order": {"agree": 5, "disagree": 0, "too_close_to_tell": 1}, "mean_difference": -0.04, "mean_absolute_difference_as_percent_of_the_mean_size": 2.1, "mean_absolute_difference_in_changes_between_members_as_percent_of_their_mean_size": 5.9}, "r²SCAN-D4 against ωB97M-V": {"on_each_member's_sign": {"agree": 4, "disagree": 0}, "on_each_pair's_order": {"agree": 5, "disagree": 0, "too_close_to_tell": 1}, "mean_difference": -0.1, "mean_absolute_difference_as_percent_of_the_mean_size": 5.4, "mean_absolute_difference_in_changes_between_members_as_percent_of_their_mean_size": 19.6}, "B2GP-PLYP-D3(BJ) against ωB97M-V": {"on_each_member's_sign": {"agree": 4, "disagree": 0}, "on_each_pair's_order": {"agree": 5, "disagree": 0, "too_close_to_tell": 1}, "mean_difference": 0.07, "mean_absolute_difference_as_percent_of_the_mean_size": 3.6, "mean_absolute_difference_in_changes_between_members_as_percent_of_their_mean_size": 11.8}}}]}